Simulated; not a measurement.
{"formula": "Ca(SCN)2·2H2O", "space_group": "Pnma", "property": "relaxed structure and formation energy", "method": {"name": "r²SCAN+rVV10", "program": "dft", "known_error": "On molecular and organic crystals with hydrogen in our tests, none with a Hubbard U, it put 14 formation energies 0.1 eV per atom below their measured enthalpies, and made volumes 5% too small, on average. Its competing phases and elements may have used one too. Put on one zero, their energies agreed within 0.13 meV per atom in nine of ten, but about one magnetic run in fifty ended in another state."}, "notes": ["The hull is built from a list of measured and predicted phases of these elements, in the same method. Most of those were relaxed by a learned potential and then loosely by DFT, which in a few left the potential's cell as it was.", "The formation energy leaves out zero-point energy, which matters with so much hydrogen.", "A label such as C1 counts that element's sites, in the structure's order.", "The formation energy is relative to fcc Ca, graphite, O₂ molecules, N₂ molecules, H₂ molecules and orthorhombic S₈.", "Our list of phases has no other structure of this formula, so none was compared.", "The gap in r²SCAN+rVV10 is typically 20 to 30% too narrow, by our tests."], "structure": {"cell": {"a": 12.594, "b": 7.725, "c": 7.245}, "sites": [["Ca", "4c", 0.0456, 0.25, 0.0387], ["C", "4c", 0.1135, 0.25, 0.5727], ["C", "4c", 0.3679, 0.25, 0.0826], ["O", "8d", 0.103, 0.5523, 0.0662], ["N", "4c", 0.0644, 0.25, 0.7101], ["N", "4c", 0.4268, 0.25, 0.2074], ["H", "8d", 0.124, 0.5836, 0.1921], ["H", "8d", 0.1664, 0.5793, -0.0069], ["S", "4c", 0.1872, 0.25, 0.3868], ["S", "4c", 0.2823, 0.25, 0.9128]], "relaxed_in": "r²SCAN+rVV10", "before_relaxation": {"source": "a measured one from the Crystallography Open Database", "space_group": "Pnma", "cell": {"a": 12.801, "b": 7.903, "c": 7.269}, "sites": [["Ca", "4c", 0.0442, 0.25, 0.0439], ["C", "4c", 0.1102, 0.25, 0.5778], ["C", "4c", 0.3644, 0.25, 0.0841], ["O", "8d", 0.1022, 0.55, 0.0663], ["N", "4c", 0.0631, 0.25, 0.714], ["N", "4c", 0.4231, 0.25, 0.2059], ["H", "8d", 0.116, 0.567, 0.159], ["H", "8d", 0.155, 0.563, 0.019], ["S", "4c", 0.1825, 0.25, 0.3906], ["S", "4c", 0.2792, 0.25, 0.9146]]}}, "values": {"formation_energy_eV_per_atom": -0.794, "energy_above_hull_meV_per_atom": 145, "cohesive_energy_eV_per_atom": 4.52, "band_gap_eV": 4.32, "gap_is_direct": true, "least_direct_gap_eV": 4.32, "density_g_per_cm3": 1.81, "volume_Å3_per_atom": 13.56, "magnetic_order": "none", "dimensions_of_bonding": 3, "is_polar": false, "nearest_neighbours_Å": {"O–H": 0.98, "C–N": 1.17, "C–S": 1.63, "Ca–N": 2.37}, "neighbours": {"Ca": "2 N at 2.37 and 2.39 Å, 4 O (2 at 2.45 and 2 at 2.53 Å) and 2 S at 3.09 and 3.12 Å [CaN₂O₄S₂ triangular dodecahedron]", "C1 and C2": "1 N at 1.17 Å and 1 S at 1.63 to 1.64 Å (N–C–S 177 to 178°)", "O": "2 H at 0.98 Å (103° apart) and 2 Ca at 2.45 and 2.53 Å (Ca–O–Ca 109°)", "N1 and N2": "1 C at 1.17 Å and 1 Ca at 2.37 to 2.39 Å", "H1 and H2": "1 O at 0.98 Å, facing 1 S at 2.37 to 2.39 Å (O–H···S 154 to 157°)", "S1 and S2": "1 C at 1.63 to 1.64 Å and 1 Ca at 3.09 to 3.12 Å"}, "shortest_distances_of_other_pairs_Å": {"Ca–C": 3.48}, "lowest_mixture_of_other_formulas": [{"formula": "(NH4)2S5", "space_group": "P2_1/c", "share_of_atoms": 0.385, "formation_energy_eV_per_atom": -0.3, "structure_is_from": "the Materials Project"}, {"formula": "CaCO3", "space_group": "Pnma", "share_of_atoms": 0.256, "formation_energy_eV_per_atom": -2.484, "structure_is_from": "the Materials Project"}, {"formula": "C3H6N6", "space_group": "P2_1/c", "share_of_atoms": 0.256, "formation_energy_eV_per_atom": -0.23}, {"formula": "CaS", "space_group": "Fm-3m", "share_of_atoms": 0.051, "formation_energy_eV_per_atom": -2.485, "structure_is_from": "the Materials Project"}, {"formula": "C", "share_of_atoms": 0.051}], "energy_above_that_mixture_meV_per_atom": 145}, "measured": ["Measured at an unlisted temperature: a = 12.801 Å, b = 7.903 Å and c = 7.269 Å (Zeitschrift für Naturforschung B 57, 1419, 2002; COD 7222703). The relaxed volume is 4.2% smaller. In the measured cell, the relaxed fractional coordinates put every atom but H within 0.07 Å of its measured place, and every H within 0.30 Å. A measured place of H is often rough, above all where it was found with X-rays, which hardly see H and put it too near the atom that it is bonded to.", "Measured: volume 14.14 Å³/atom (diffraction)."], "notes_on_the_results": {"notes": ["DFT reaches this structure both by itself and after a learned potential has taken the relaxation's first steps. No distortion of lower symmetry was looked for, except any that an order of spins or orbitals brings, so the crystal may be unstable against one.", "Through its 4 O, 2 N and 2 S, Ca shares edges with 2 Ca. That count leaves out C.", "The relaxed crystal is itself among the listed phases, and the Materials Project or the COD lists a sample in its space group.", "No moments survive from a start with parallel spins.", "The band gap is direct, at Γ."]}, "run_times": {"relaxation_and_ground_state": ["The learned potential PET-MAD, first guess at the structure, which DFT may not use (52 atoms): 20 s on 4 vCPUs (AMD EPYC).", "r²SCAN+rVV10 single point, 3 runs (52 atoms): from 15 s to 24 s (both of those: 18 k-points, spin-polarised) on 16 vCPUs (AMD EPYC), summing to 56 s.", "r²SCAN+rVV10 relaxation, 2 runs (52 atoms): 21 s (18 k-points, 6 steps) and 25 s (8 k-points, 9 steps) on 16 vCPUs (AMD EPYC).", "r²SCAN+rVV10 single point with band energies, 2 runs (52 atoms, 18 k-points): 14 s (bands at 4 k-points) and 25 s (bands at 36 k-points) on 16 vCPUs (AMD EPYC).", "Together these used 39 vCPU-minutes."]}}